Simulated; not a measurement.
{"formula": "PaVO5", "space_group": "C2/c", "property": "orbital make-up of the electronic states", "method": {"name": "r²SCAN, with Löwdin's projections of the states", "program": "our DFT code", "known_error": "In our tests on 61 crystals, our DFT code and VASP agreed within 0.05 eV on a centre and 1 point on a share nine times in ten, but another choice of orbitals often changes a share by 10 to 60% of itself, and typically moves a centre by 0.1 eV, or by 0.3 for an early metal's d and 0.7 for a metal's p."}, "notes": ["Our DFT code projects the states on free atoms' orbitals, made orthogonal by Löwdin's method, and our own script averages over energy, so counts and shares are approximate.", "A shell's centre is the mean energy of the middle 80% of its filled states, over all its element's atoms, and its marks are the means around their 10% and 90% points. Its count includes its share of the bonds, so a formally empty shell has one too.", "What a shell has below the lowest energy that is counted, as in the 2s bands of N, O and F, is left out, so its count can be short.", "Energies are from the valence-band top, and states are counted down to −12 eV. A shell may have gaps between its marks, so its centre is a mean and needn't be a level. Weight in a distant band can pull a mark far out, and the centre too.", "In reality the 5f states of Pa are much changed by spin–orbit coupling and by correlation, which are left out, so their figures are only a rough guide.", "The shares of the highest filled and the lowest empty state are means over any states that are degenerate with them. Those within 0.3 eV can differ, since a flatter band nearby can outweigh that state.", "The rest of the states lies in shells that aren't named, such as most elements' outer s, or in no orbital, as between the atoms. Most metals' empty p shells aren't projected on, so their neighbours' counts and shares take in part of that weight.", "The d shell of Pa is wide enough to take in part of the neighbours' states, so its weight in the filled states can be too high.", "The remaining notes are on the crystal's structure and ground state.", "Few compounds of Pa have been made, so a missing competing phase is likelier than usual.", "Where empty 5f levels set the gap, that in r²SCAN can be far narrower than a hybrid functional's, and we haven't tested it against measurement.", "With spin–orbit coupling a gap in r²SCAN is usually too narrow, so it needn't be nearer the real one than the gap without."], "values": {"filled_shells": {"Pa 6d": {"electrons_per_atom": 1.5, "centre_eV": -2.94, "lower_mark_eV": -4.1, "upper_mark_eV": -1.5}, "Pa 5f": {"electrons_per_atom": 1.5, "centre_eV": -1.79, "lower_mark_eV": -3.0, "upper_mark_eV": -0.6}, "V 3d": {"electrons_per_atom": 2.9, "centre_eV": -3.2, "lower_mark_eV": -4.1, "upper_mark_eV": -2.1}, "O 2p": {"electrons_per_atom": 4.6, "centre_eV": -2.05, "lower_mark_eV": -3.7, "upper_mark_eV": -0.6}}, "shares_within_0.3_eV_of_the_valence_band_top_percent": {"O 2p": 80, "Pa 5f": 11, "V 3d": 1, "Pa 6d": 1, "the rest": 7}, "shares_within_0.3_eV_of_the_conduction_band_bottom_percent": {"V 3d": 47, "Pa 5f": 38, "O 2p": 10, "Pa 6d": 3, "the rest": 2}, "shares_of_the_highest_filled_state_percent": {"O 2p": 73, "Pa 5f": 17, "the rest": 10}, "shares_of_the_lowest_empty_state_percent": {"V 3d": 52, "Pa 5f": 33, "O 2p": 8, "Pa 6d": 6, "the rest": 1}}, "structure": {"cell": {"a": 8.331, "b": 8.131, "c": 8.102, "beta": 119.58}, "sites": [["Pa", "4a", 0, 0, 0], ["V", "4e", 0, 0.3841, 0.25], ["O", "4e", 0, 0.9343, 0.25], ["O", "8f", -0.0077, 0.2612, 0.0749], ["O", "8f", 0.1951, 0.5015, 0.343]], "relaxed_in": "r²SCAN", "starting_structure": "a calculated one from the Alexandria database"}, "ground_state": {"method": "r²SCAN", "program": "our DFT code", "energy_above_hull_meV_per_atom": 0, "magnetic_order": "none"}, "run_times": {"this_property": ["Our DFT code, r²SCAN single point with density of states (14 atoms, 100 k-points, 800-point k-mesh for the density of states): 30 s on 16 vCPUs (Intel Xeon)."]}}